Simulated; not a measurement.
{"series": "A molecule breaks one of a surface atom's bonds (the proton's relay: none; the surface: Si(100)-(2×1), with one Br on each dimer atom; the site: 1; the bond: to *SiBr (a dimer bond); the atom's end groups: Br; the atom's bonds to the solid: 3)", "what_changes": "the etchant", "about": "These values are gathered from the members' own records, and the series may have further members that aren't given here. A pair of members is compared in the methods that have both. The methods disagree on it if two put it in opposite orders, each by more than any stated margin, and it's otherwise too close to tell if one is within that margin. Signs are counted likewise. A percentage is null where the mean size is within the margin. Agreement between methods doesn't show that they're right.", "quantities": [{"quantity": "the barrier from the lowest earlier minimum on the surface to the saddle, in eV", "methods_and_checks": [{"for": ["Br₂"], "about": "Plane-wave PAW DFT on slabs in the DFT code, with no zero-point terms. A learned potential proposed the structures, r²SCAN+rVV10 converged them, and any other method is a single point on those. Where 17 saddles from the same search were set against experiments, mostly for small molecules on silicon and metals, r²SCAN+rVV10's energy from the gas was off by 0.38 eV on average (70% of their mean size), and too low in 16. Against seven measured activation energies of eliminations from silanes, halodisilanes and germanes in the gas, r²SCAN+rVV10 with zero-point terms was off by 0.18 eV on average (8%), and missed our mark on the changes between like reactions (0.28 eV off, or about 100% of their mean size). On those molecules ωB97M-V (7%) and CCSD(T) (5%) met our marks. The highest step of one atom's removal didn't predict the measured activation energies of eight whole etches of Si and SiO₂, and missed our mark. Three of those, all by halogens or their atoms, had a stage for which no path to a stable product was found, and the other five were off by 0.8 eV on average (about 80%). RPBE has no dispersion term, so can put a state that dispersion binds, as it does a large adsorbed molecule, far too high. The methods' agreement is therefore also counted without it. A value “on a cluster” is a hybrid's on the slab, corrected to the named method on a cluster that is cut from it, and so isn't independent of that hybrid's."}, {"for": ["HBr"], "about": "Plane-wave PAW DFT on slabs in the DFT code, with no zero-point terms. A learned potential proposed the structures, r²SCAN+rVV10 converged them, and any other method is a single point on those. Where 17 saddles from the same search were set against experiments, mostly for small molecules on silicon and metals, r²SCAN+rVV10's energy from the gas was off by 0.38 eV on average (70% of their mean size), and too low in 16. Against seven measured activation energies of eliminations from silanes, halodisilanes and germanes in the gas, r²SCAN+rVV10 with zero-point terms was off by 0.18 eV on average (8%), and missed our mark on the changes between like reactions (0.28 eV off, or about 100% of their mean size). On those molecules ωB97M-V (7%) and CCSD(T) (5%) met our marks. The highest step of one atom's removal didn't predict the measured activation energies of eight whole etches of Si and SiO₂, and missed our mark. Three of those, all by halogens or their atoms, had a stage for which no path to a stable product was found, and the other five were off by 0.8 eV on average (about 80%). RPBE has no dispersion term, so can put a state that dispersion binds, as it does a large adsorbed molecule, far too high. The methods' agreement is therefore also counted without it."}], "members": [{"member": "Br₂", "note": "Its own record lists a doubt. In its product one of the etchant's halogens bridges two atoms.", "r²SCAN+rVV10": 0.98, "HSE06-D3(BJ)": 1.01, "rev-vdW-DF2": 0.94, "RPBE": 2.04, "ωB97M-V on a cluster": 1.18}, {"member": "HBr", "r²SCAN+rVV10": 1.98, "HSE06-D3(BJ)": 2.04, "rev-vdW-DF2": 1.88, "RPBE": 2.68, "ωB97M-V": 2.18}], "agreement": {"margin": 0.03, "all methods but RPBE and ωB97M-V on a cluster": {"on_each_member's_sign": {"agree": 2, "disagree": 0}, "on_each_pair's_order": {"agree": 1, "disagree": 0}}, "all methods": {"on_each_member's_sign": {"agree": 2, "disagree": 0}, "on_each_pair's_order": {"agree": 1, "disagree": 0}}, "HSE06-D3(BJ) against r²SCAN+rVV10": {"on_each_member's_sign": {"agree": 2, "disagree": 0}, "on_each_pair's_order": {"agree": 1, "disagree": 0}, "mean_difference": 0.045, "mean_absolute_difference_as_percent_of_the_mean_size": 3.0, "mean_absolute_difference_in_changes_between_members_as_percent_of_their_mean_size": 3.0}, "rev-vdW-DF2 against r²SCAN+rVV10": {"on_each_member's_sign": {"agree": 2, "disagree": 0}, "on_each_pair's_order": {"agree": 1, "disagree": 0}, "mean_difference": -0.07, "mean_absolute_difference_as_percent_of_the_mean_size": 4.7, "mean_absolute_difference_in_changes_between_members_as_percent_of_their_mean_size": 6.0}, "RPBE against r²SCAN+rVV10": {"on_each_member's_sign": {"agree": 2, "disagree": 0}, "on_each_pair's_order": {"agree": 1, "disagree": 0}, "mean_difference": 0.88, "mean_absolute_difference_as_percent_of_the_mean_size": 59.5, "mean_absolute_difference_in_changes_between_members_as_percent_of_their_mean_size": 36.0}}}, {"quantity": "the largest rise on the whole way from the reactants to the products, any desorption included, in eV", "methods_and_checks": [{"for": ["Br₂"], "about": "Plane-wave PAW DFT on slabs in the DFT code, with no zero-point terms. A learned potential proposed the structures, r²SCAN+rVV10 converged them, and any other method is a single point on those. Where 17 saddles from the same search were set against experiments, mostly for small molecules on silicon and metals, r²SCAN+rVV10's energy from the gas was off by 0.38 eV on average (70% of their mean size), and too low in 16. Against seven measured activation energies of eliminations from silanes, halodisilanes and germanes in the gas, r²SCAN+rVV10 with zero-point terms was off by 0.18 eV on average (8%), and missed our mark on the changes between like reactions (0.28 eV off, or about 100% of their mean size). On those molecules ωB97M-V (7%) and CCSD(T) (5%) met our marks. The highest step of one atom's removal didn't predict the measured activation energies of eight whole etches of Si and SiO₂, and missed our mark. Three of those, all by halogens or their atoms, had a stage for which no path to a stable product was found, and the other five were off by 0.8 eV on average (about 80%). RPBE has no dispersion term, so can put a state that dispersion binds, as it does a large adsorbed molecule, far too high. The methods' agreement is therefore also counted without it. A value “on a cluster” is a hybrid's on the slab, corrected to the named method on a cluster that is cut from it, and so isn't independent of that hybrid's."}, {"for": ["HBr"], "about": "Plane-wave PAW DFT on slabs in the DFT code, with no zero-point terms. A learned potential proposed the structures, r²SCAN+rVV10 converged them, and any other method is a single point on those. Where 17 saddles from the same search were set against experiments, mostly for small molecules on silicon and metals, r²SCAN+rVV10's energy from the gas was off by 0.38 eV on average (70% of their mean size), and too low in 16. Against seven measured activation energies of eliminations from silanes, halodisilanes and germanes in the gas, r²SCAN+rVV10 with zero-point terms was off by 0.18 eV on average (8%), and missed our mark on the changes between like reactions (0.28 eV off, or about 100% of their mean size). On those molecules ωB97M-V (7%) and CCSD(T) (5%) met our marks. The highest step of one atom's removal didn't predict the measured activation energies of eight whole etches of Si and SiO₂, and missed our mark. Three of those, all by halogens or their atoms, had a stage for which no path to a stable product was found, and the other five were off by 0.8 eV on average (about 80%). RPBE has no dispersion term, so can put a state that dispersion binds, as it does a large adsorbed molecule, far too high. The methods' agreement is therefore also counted without it."}], "members": [{"member": "Br₂", "note": "Its own record lists a doubt. In its product one of the etchant's halogens bridges two atoms.", "r²SCAN+rVV10": 0.98, "HSE06-D3(BJ)": 1.01, "rev-vdW-DF2": 0.94, "RPBE": 2.15, "ωB97M-V on a cluster": 1.18}, {"member": "HBr", "r²SCAN+rVV10": 1.98, "HSE06-D3(BJ)": 2.04, "rev-vdW-DF2": 1.88, "RPBE": 2.74, "ωB97M-V": 2.18}], "agreement": {"margin": 0.03, "all methods but RPBE and ωB97M-V on a cluster": {"on_each_member's_sign": {"agree": 2, "disagree": 0}, "on_each_pair's_order": {"agree": 1, "disagree": 0}}, "all methods": {"on_each_member's_sign": {"agree": 2, "disagree": 0}, "on_each_pair's_order": {"agree": 1, "disagree": 0}}, "HSE06-D3(BJ) against r²SCAN+rVV10": {"on_each_member's_sign": {"agree": 2, "disagree": 0}, "on_each_pair's_order": {"agree": 1, "disagree": 0}, "mean_difference": 0.045, "mean_absolute_difference_as_percent_of_the_mean_size": 3.0, "mean_absolute_difference_in_changes_between_members_as_percent_of_their_mean_size": 3.0}, "rev-vdW-DF2 against r²SCAN+rVV10": {"on_each_member's_sign": {"agree": 2, "disagree": 0}, "on_each_pair's_order": {"agree": 1, "disagree": 0}, "mean_difference": -0.07, "mean_absolute_difference_as_percent_of_the_mean_size": 4.7, "mean_absolute_difference_in_changes_between_members_as_percent_of_their_mean_size": 6.0}, "RPBE against r²SCAN+rVV10": {"on_each_member's_sign": {"agree": 2, "disagree": 0}, "on_each_pair's_order": {"agree": 1, "disagree": 0}, "mean_difference": 0.965, "mean_absolute_difference_as_percent_of_the_mean_size": 65.2, "mean_absolute_difference_in_changes_between_members_as_percent_of_their_mean_size": 41.0}}}, {"quantity": "the saddle's energy from the gas, in eV", "methods_and_checks": [{"for": ["Br₂"], "about": "Plane-wave PAW DFT on slabs in the DFT code, with no zero-point terms. A learned potential proposed the structures, r²SCAN+rVV10 converged them, and any other method is a single point on those. Where 17 saddles from the same search were set against experiments, mostly for small molecules on silicon and metals, r²SCAN+rVV10's energy from the gas was off by 0.38 eV on average (70% of their mean size), and too low in 16. Against seven measured activation energies of eliminations from silanes, halodisilanes and germanes in the gas, r²SCAN+rVV10 with zero-point terms was off by 0.18 eV on average (8%), and missed our mark on the changes between like reactions (0.28 eV off, or about 100% of their mean size). On those molecules ωB97M-V (7%) and CCSD(T) (5%) met our marks. The highest step of one atom's removal didn't predict the measured activation energies of eight whole etches of Si and SiO₂, and missed our mark. Three of those, all by halogens or their atoms, had a stage for which no path to a stable product was found, and the other five were off by 0.8 eV on average (about 80%). RPBE has no dispersion term, so can put a state that dispersion binds, as it does a large adsorbed molecule, far too high. The methods' agreement is therefore also counted without it. A value “on a cluster” is a hybrid's on the slab, corrected to the named method on a cluster that is cut from it, and so isn't independent of that hybrid's."}, {"for": ["HBr"], "about": "Plane-wave PAW DFT on slabs in the DFT code, with no zero-point terms. A learned potential proposed the structures, r²SCAN+rVV10 converged them, and any other method is a single point on those. Where 17 saddles from the same search were set against experiments, mostly for small molecules on silicon and metals, r²SCAN+rVV10's energy from the gas was off by 0.38 eV on average (70% of their mean size), and too low in 16. Against seven measured activation energies of eliminations from silanes, halodisilanes and germanes in the gas, r²SCAN+rVV10 with zero-point terms was off by 0.18 eV on average (8%), and missed our mark on the changes between like reactions (0.28 eV off, or about 100% of their mean size). On those molecules ωB97M-V (7%) and CCSD(T) (5%) met our marks. The highest step of one atom's removal didn't predict the measured activation energies of eight whole etches of Si and SiO₂, and missed our mark. Three of those, all by halogens or their atoms, had a stage for which no path to a stable product was found, and the other five were off by 0.8 eV on average (about 80%). RPBE has no dispersion term, so can put a state that dispersion binds, as it does a large adsorbed molecule, far too high. The methods' agreement is therefore also counted without it."}], "members": [{"member": "Br₂", "note": "Its own record lists a doubt. In its product one of the etchant's halogens bridges two atoms.", "r²SCAN+rVV10": 0.74, "HSE06-D3(BJ)": 0.73, "rev-vdW-DF2": 0.71, "RPBE": 2.15, "ωB97M-V on a cluster": 0.96}, {"member": "HBr", "r²SCAN+rVV10": 1.78, "HSE06-D3(BJ)": 1.81, "rev-vdW-DF2": 1.71, "RPBE": 2.74, "ωB97M-V": 1.98}], "agreement": {"margin": 0.03, "all methods but RPBE and ωB97M-V on a cluster": {"on_each_member's_sign": {"agree": 2, "disagree": 0}, "on_each_pair's_order": {"agree": 1, "disagree": 0}}, "all methods": {"on_each_member's_sign": {"agree": 2, "disagree": 0}, "on_each_pair's_order": {"agree": 1, "disagree": 0}}, "HSE06-D3(BJ) against r²SCAN+rVV10": {"on_each_member's_sign": {"agree": 2, "disagree": 0}, "on_each_pair's_order": {"agree": 1, "disagree": 0}, "mean_difference": 0.01, "mean_absolute_difference_as_percent_of_the_mean_size": 1.6, "mean_absolute_difference_in_changes_between_members_as_percent_of_their_mean_size": 3.8}, "rev-vdW-DF2 against r²SCAN+rVV10": {"on_each_member's_sign": {"agree": 2, "disagree": 0}, "on_each_pair's_order": {"agree": 1, "disagree": 0}, "mean_difference": -0.05, "mean_absolute_difference_as_percent_of_the_mean_size": 4.0, "mean_absolute_difference_in_changes_between_members_as_percent_of_their_mean_size": 3.8}, "RPBE against r²SCAN+rVV10": {"on_each_member's_sign": {"agree": 2, "disagree": 0}, "on_each_pair's_order": {"agree": 1, "disagree": 0}, "mean_difference": 1.19, "mean_absolute_difference_as_percent_of_the_mean_size": 94.0, "mean_absolute_difference_in_changes_between_members_as_percent_of_their_mean_size": 43.3}}}, {"quantity": "the adsorption energy, in eV", "methods_and_checks": [{"for": ["Br₂"], "about": "Plane-wave PAW DFT on slabs in the DFT code, with no zero-point terms. A learned potential proposed the structures, r²SCAN+rVV10 converged them, and any other method is a single point on those. Where 17 saddles from the same search were set against experiments, mostly for small molecules on silicon and metals, r²SCAN+rVV10's energy from the gas was off by 0.38 eV on average (70% of their mean size), and too low in 16. Against seven measured activation energies of eliminations from silanes, halodisilanes and germanes in the gas, r²SCAN+rVV10 with zero-point terms was off by 0.18 eV on average (8%), and missed our mark on the changes between like reactions (0.28 eV off, or about 100% of their mean size). On those molecules ωB97M-V (7%) and CCSD(T) (5%) met our marks. The highest step of one atom's removal didn't predict the measured activation energies of eight whole etches of Si and SiO₂, and missed our mark. Three of those, all by halogens or their atoms, had a stage for which no path to a stable product was found, and the other five were off by 0.8 eV on average (about 80%). RPBE has no dispersion term, so can put a state that dispersion binds, as it does a large adsorbed molecule, far too high. The methods' agreement is therefore also counted without it. A value “on a cluster” is a hybrid's on the slab, corrected to the named method on a cluster that is cut from it, and so isn't independent of that hybrid's."}, {"for": ["HBr"], "about": "Plane-wave PAW DFT on slabs in the DFT code, with no zero-point terms. A learned potential proposed the structures, r²SCAN+rVV10 converged them, and any other method is a single point on those. Where 17 saddles from the same search were set against experiments, mostly for small molecules on silicon and metals, r²SCAN+rVV10's energy from the gas was off by 0.38 eV on average (70% of their mean size), and too low in 16. Against seven measured activation energies of eliminations from silanes, halodisilanes and germanes in the gas, r²SCAN+rVV10 with zero-point terms was off by 0.18 eV on average (8%), and missed our mark on the changes between like reactions (0.28 eV off, or about 100% of their mean size). On those molecules ωB97M-V (7%) and CCSD(T) (5%) met our marks. The highest step of one atom's removal didn't predict the measured activation energies of eight whole etches of Si and SiO₂, and missed our mark. Three of those, all by halogens or their atoms, had a stage for which no path to a stable product was found, and the other five were off by 0.8 eV on average (about 80%). RPBE has no dispersion term, so can put a state that dispersion binds, as it does a large adsorbed molecule, far too high. The methods' agreement is therefore also counted without it."}], "members": [{"member": "Br₂", "note": "Its own record lists a doubt. In its product one of the etchant's halogens bridges two atoms.", "r²SCAN+rVV10": -0.25, "HSE06-D3(BJ)": -0.28, "rev-vdW-DF2": -0.23, "RPBE": 0.12, "ωB97M-V on a cluster": -0.22}, {"member": "HBr", "r²SCAN+rVV10": -0.2, "HSE06-D3(BJ)": -0.23, "rev-vdW-DF2": -0.17, "RPBE": 0.06, "ωB97M-V": -0.21}], "agreement": {"margin": 0.03, "all methods but RPBE and ωB97M-V on a cluster": {"on_each_member's_sign": {"agree": 2, "disagree": 0}, "on_each_pair's_order": {"agree": 1, "disagree": 0}}, "all methods": {"on_each_member's_sign": {"agree": 0, "disagree": 2}, "on_each_pair's_order": {"agree": 0, "disagree": 1}}, "HSE06-D3(BJ) against r²SCAN+rVV10": {"on_each_member's_sign": {"agree": 2, "disagree": 0}, "on_each_pair's_order": {"agree": 1, "disagree": 0}, "mean_difference": -0.03, "mean_absolute_difference_as_percent_of_the_mean_size": 13.3, "mean_absolute_difference_in_changes_between_members_as_percent_of_their_mean_size": 0.0}, "rev-vdW-DF2 against r²SCAN+rVV10": {"on_each_member's_sign": {"agree": 2, "disagree": 0}, "on_each_pair's_order": {"agree": 1, "disagree": 0}, "mean_difference": 0.025, "mean_absolute_difference_as_percent_of_the_mean_size": 11.1, "mean_absolute_difference_in_changes_between_members_as_percent_of_their_mean_size": 20.0}, "RPBE against r²SCAN+rVV10": {"on_each_member's_sign": {"agree": 0, "disagree": 2}, "on_each_pair's_order": {"agree": 0, "disagree": 1}, "mean_difference": 0.315, "mean_absolute_difference_as_percent_of_the_mean_size": 140.0, "mean_absolute_difference_in_changes_between_members_as_percent_of_their_mean_size": 220.0}}}, {"quantity": "the reaction energy, in eV", "methods_and_checks": [{"for": ["Br₂"], "about": "Plane-wave PAW DFT on slabs in the DFT code, with no zero-point terms. A learned potential proposed the structures, r²SCAN+rVV10 converged them, and any other method is a single point on those. Where 17 saddles from the same search were set against experiments, mostly for small molecules on silicon and metals, r²SCAN+rVV10's energy from the gas was off by 0.38 eV on average (70% of their mean size), and too low in 16. Against seven measured activation energies of eliminations from silanes, halodisilanes and germanes in the gas, r²SCAN+rVV10 with zero-point terms was off by 0.18 eV on average (8%), and missed our mark on the changes between like reactions (0.28 eV off, or about 100% of their mean size). On those molecules ωB97M-V (7%) and CCSD(T) (5%) met our marks. The highest step of one atom's removal didn't predict the measured activation energies of eight whole etches of Si and SiO₂, and missed our mark. Three of those, all by halogens or their atoms, had a stage for which no path to a stable product was found, and the other five were off by 0.8 eV on average (about 80%). RPBE has no dispersion term, so can put a state that dispersion binds, as it does a large adsorbed molecule, far too high. The methods' agreement is therefore also counted without it. A value “on a cluster” is a hybrid's on the slab, corrected to the named method on a cluster that is cut from it, and so isn't independent of that hybrid's."}, {"for": ["HBr"], "about": "Plane-wave PAW DFT on slabs in the DFT code, with no zero-point terms. A learned potential proposed the structures, r²SCAN+rVV10 converged them, and any other method is a single point on those. Where 17 saddles from the same search were set against experiments, mostly for small molecules on silicon and metals, r²SCAN+rVV10's energy from the gas was off by 0.38 eV on average (70% of their mean size), and too low in 16. Against seven measured activation energies of eliminations from silanes, halodisilanes and germanes in the gas, r²SCAN+rVV10 with zero-point terms was off by 0.18 eV on average (8%), and missed our mark on the changes between like reactions (0.28 eV off, or about 100% of their mean size). On those molecules ωB97M-V (7%) and CCSD(T) (5%) met our marks. The highest step of one atom's removal didn't predict the measured activation energies of eight whole etches of Si and SiO₂, and missed our mark. Three of those, all by halogens or their atoms, had a stage for which no path to a stable product was found, and the other five were off by 0.8 eV on average (about 80%). RPBE has no dispersion term, so can put a state that dispersion binds, as it does a large adsorbed molecule, far too high. The methods' agreement is therefore also counted without it."}], "members": [{"member": "Br₂", "note": "Its own record lists a doubt. In its product one of the etchant's halogens bridges two atoms.", "r²SCAN+rVV10": 0.07, "HSE06-D3(BJ)": -0.06, "rev-vdW-DF2": 0.16, "RPBE": 1.81, "ωB97M-V on a cluster": -0.06}, {"member": "HBr", "note": "It's to the lowest product found. The path's own is +0.49 eV in r²SCAN+rVV10. ", "r²SCAN+rVV10": 0.27, "HSE06-D3(BJ)": 0.17, "rev-vdW-DF2": 0.32, "RPBE": 1.4, "ωB97M-V": 0.08}], "agreement": {"margin": 0.03, "all methods but RPBE and ωB97M-V on a cluster": {"on_each_member's_sign": {"agree": 1, "disagree": 1}, "on_each_pair's_order": {"agree": 1, "disagree": 0}}, "all methods": {"on_each_member's_sign": {"agree": 1, "disagree": 1}, "on_each_pair's_order": {"agree": 0, "disagree": 1}}, "HSE06-D3(BJ) against r²SCAN+rVV10": {"on_each_member's_sign": {"agree": 1, "disagree": 1}, "on_each_pair's_order": {"agree": 1, "disagree": 0}, "mean_difference": -0.115, "mean_absolute_difference_as_percent_of_the_mean_size": 67.6, "mean_absolute_difference_in_changes_between_members_as_percent_of_their_mean_size": 15.0}, "rev-vdW-DF2 against r²SCAN+rVV10": {"on_each_member's_sign": {"agree": 2, "disagree": 0}, "on_each_pair's_order": {"agree": 1, "disagree": 0}, "mean_difference": 0.07, "mean_absolute_difference_as_percent_of_the_mean_size": 41.2, "mean_absolute_difference_in_changes_between_members_as_percent_of_their_mean_size": 20.0}, "RPBE against r²SCAN+rVV10": {"on_each_member's_sign": {"agree": 2, "disagree": 0}, "on_each_pair's_order": {"agree": 0, "disagree": 1}, "mean_difference": 1.44, "mean_absolute_difference_as_percent_of_the_mean_size": 844.1, "mean_absolute_difference_in_changes_between_members_as_percent_of_their_mean_size": 305.0}}}]}